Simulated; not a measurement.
{"material": "amorphous Al₆₂Zr₃₃Ti₅ oxide", "family": "amorphous high-κ oxides", "design": {"base": "Al", "second": "Zr", "second_percent": 33, "third": "Ti", "third_percent": 5, "fourth": null, "fourth_percent": 0, "nitrogen": 0}, "nominal_atomic_percent": {"Al": 23.05, "O": 62.83, "Ti": 1.86, "Zr": 12.27}, "method": "One cell of this glass, which learned potentials quenched from the melt and DFT then relaxed. One cell's values scatter about the glass's. Springs kept the hot anions from pairing. So fast a quench leaves more disorder than a real glass has, and the composition may really crystallise or unmix. VASP then calculated the cells in r²SCAN+rVV10 at one k-point, without spin. A cell counts as relaxed if no force is over 0.15 eV/Å. A learned potential proposes how the ions follow a strain or a field, and directions in which it slides are pinned. That can leave one cell's modulus a fifth too high. The moduli are Voigt's averages, an upper bound. Neighbours are counted within 1.32 times the cation's usual distance to its three nearest anions, and their means are over the cations. The mean bond length averages each kind of bond's median. The formation energy is from the elements' crystals and molecules, whose runs had their own cutoff and k-meshes, with no correction. The electrons' responses are plain r²SCAN's. The spectrum is of independent electrons on a finer mesh, with the empty bands raised by HSE06's shift. Tauc's line is fitted where α is 30,000 to 200,000 per cm, and no gap is given where it ends well below the cells' lowest transitions. The index is at 633 nm, from ε∞ in a finite field, with that spectrum's dispersion.", "check_against_measurements": {"summary": "Against measurements on dense films and bulk glasses of oxides and oxynitrides, this method's mean error, and its root-mean-square error in a change, were: density 1% low and 5% (45 cases); Young's modulus 18% low and 21% (29 cases); index 1% high and 3% (34 cases); dielectric constant κ 3% low and 37% (76 cases); Tauc gap 13% low and 23% (31 cases, and 1 with no value). Over amorphous materials of all sorts, they were 1% high and 2% for 50 bond lengths, and 1% high and 13% for 53 coordination numbers. No formation energy or thermal conductivity was compared.", "properties": {"density": {"bar": "met", "least_change_taken_as_resolved": "12%"}, "Young's modulus": {"bar": "missed, with an error in a change of 21% (23% among films), against a bar of 11% and 64% for predicting no change", "least_change_taken_as_resolved": "26%"}, "refractive index": {"bar": "missed, with an error in a change of 4.1% among films, against a bar of 3.5% and 19% for predicting no change", "least_change_taken_as_resolved": "7%"}, "dielectric constant κ": {"bar": "missed, with an error in a change of 37% (45% among films), against a bar of 15% and 90% for predicting no change", "least_change_taken_as_resolved": "57%"}, "Tauc gap": {"bar": "missed, with an error in a change of 23%, against a bar of 9% and 39% for predicting no change", "least_change_taken_as_resolved": "26%"}, "mean bond length": {"bar": "missed, with an error in a change of 2.7% among films, against a bar of 2% and 22% for predicting no change", "least_change_taken_as_resolved": "4%"}, "mean coordination number": {"bar": "missed, with an error in a change of 13% (15% among films), against a bar of 10% and 69% for predicting no change", "least_change_taken_as_resolved": "17%"}}}, "known_limit": "In the comparison with measurements, five of nine films with much La or Zr had a calculated κ of 1.6 to 1.8 times the measured one, though two of LaLuO₃ had a third too little. So a rise in κ that comes from adding either may not be real.", "atoms_in_the_cell": {"Al": 24, "O": 64, "Ti": 1, "Zr": 13}, "density_g_per_cm3": 4.131, "youngs_modulus_gpa": 138.69, "mean_coordination": 5.211, "mean_bond_length_angstrom": 1.932, "formation_energy_ev_per_atom": -3.381, "static_dielectric_constant": 13.191, "refractive_index": 1.895, "tauc_gap_ev": 5.388, "bulk_modulus_gpa": 119.699, "shear_modulus_gpa": 53.061, "electronic_dielectric_constant": 3.504, "hse06_gap_between_levels_at_gamma_ev": 5.074, "failures": [], "structure_from_the_learned_potential": {"cubic_cell_side_angstrom": 10.538, "positions_angstrom": {"Al": [[1.636, 3.336, 8.163], [10.447, 8.301, 0.233], [4.403, 5.185, 4.541], [0.556, 3.231, 2.323], [9.853, 4.927, 9.963], [9.836, 0.552, 6.849], [5.147, 2.136, 8.69], [1.129, 0.267, 0.871], [1.768, 10.486, 8.865], [3.584, 8.147, 3.486], [5.525, 6.1, 2.345], [0.034, 7.697, 6.002], [5.654, 2.627, 2.642], [1.332, 1.921, 5.252], [4.086, 0.112, 4.627], [5.562, 1.91, 5.836], [2.058, 9.546, 6.152], [8.079, 3.041, 7.393], [8.349, 2.703, 1.827], [7.859, 8.803, 6.974], [9.911, 1.972, 9.631], [0.285, 8.775, 3.238], [9.381, 5.665, 7.257], [6.311, 7.678, 4.911]], "O": [[6.58, 10.072, 1.286], [5.194, 0.211, 6.232], [2.554, 4.819, 8.384], [7.539, 6.403, 4.851], [1.48, 2.998, 3.9], [4.945, 6.889, 4.11], [8.578, 4.448, 8.61], [4.85, 1.809, 4.207], [10.184, 1.498, 5.421], [9.056, 7.507, 6.974], [9.743, 3.864, 1.076], [3.522, 8.933, 5.141], [0.122, 6.545, 0.703], [6.78, 2.772, 8.575], [3.11, 9.857, 7.82], [5.798, 5.682, 8.741], [7.19, 1.736, 2.987], [1.035, 8.631, 9.45], [0.49, 9.037, 4.976], [2.652, 6.623, 10.441], [4.547, 3.457, 9.686], [6.757, 3.242, 1.15], [0.014, 5.949, 8.594], [0.418, 5.106, 2.987], [4.47, 1.781, 1.48], [5.383, 0.576, 9.441], [9.178, 1.711, 8.01], [0.317, 3.433, 9.361], [4.595, 2.721, 7.109], [9.681, 2.162, 2.912], [8.187, 4.284, 3.248], [1.545, 7.913, 6.853], [1.853, 7.745, 3.143], [4.035, 9.852, 2.888], [7.291, 2.306, 5.825], [3.232, 5.262, 5.885], [0.082, 5.937, 5.819], [2.412, 1.917, 8.918], [3.916, 7.211, 8.142], [2.117, 4.158, 1.15], [7.123, 6.883, 2.264], [6.25, 8.149, 6.584], [6.748, 9.106, 4.018], [8.603, 4.385, 6.249], [7.242, 9.554, 8.415], [5.665, 4.725, 5.788], [4.14, 7.259, 1.858], [5.476, 4.434, 3.253], [8.591, 1.594, 0.218], [9.291, 10.01, 3.201], [5.035, 8.783, 10.024], [9.537, 7.573, 2.925], [0.628, 9.32, 1.553], [8.308, 5.648, 0.194], [0.304, 0.518, 9.869], [1.364, 1.837, 1.475], [8.579, 10.135, 6.104], [2.45, 0.607, 5.241], [0.828, 10.477, 7.305], [2.725, 0.052, 0.084], [2.963, 5.291, 3.464], [1.371, 3.254, 6.439], [5.506, 5.477, 0.706], [8.769, 8.96, 0.298]], "Ti": [[7.373, 4.665, 4.878]], "Zr": [[7.84, 8.78, 2.417], [4.993, 9.315, 7.858], [2.992, 2.622, 0.299], [7.551, 10.474, 10.141], [8.585, 1.001, 4.243], [4.541, 10.274, 0.96], [6.803, 4.392, 10.023], [2.012, 6.115, 1.807], [4.418, 4.815, 7.537], [1.832, 6.933, 8.553], [9.039, 5.764, 2.13], [4.592, 6.866, 10.128], [1.482, 4.802, 4.857]]}}, "structure_relaxed_by_dft": {"cubic_cell_side_angstrom": 10.531, "positions_angstrom": {"Al": [[1.771, 3.239, 8.144], [10.378, 8.268, 0.25], [4.384, 5.118, 4.447], [0.584, 3.239, 2.336], [9.832, 4.711, 9.968], [9.863, 0.474, 6.786], [4.771, 2.2, 8.647], [1.11, 0.305, 0.82], [1.66, 10.157, 8.883], [3.625, 8.211, 3.469], [5.527, 6.131, 2.31], [0.11, 7.784, 5.934], [5.662, 2.65, 2.597], [1.375, 1.929, 5.249], [4.151, 0.218, 4.62], [5.506, 2.261, 5.825], [2.151, 9.527, 6.149], [8.014, 2.893, 7.513], [8.383, 2.558, 1.745], [7.858, 8.854, 6.924], [9.798, 2.027, 9.543], [0.268, 8.816, 3.207], [9.439, 5.864, 7.103], [6.229, 7.659, 4.979]], "O": [[6.519, 10.01, 1.306], [5.22, 0.462, 6.262], [2.531, 4.794, 8.352], [7.433, 6.375, 5.149], [1.535, 3.006, 3.895], [4.937, 6.835, 4.113], [8.643, 3.583, 9.179], [4.864, 1.907, 4.179], [10.227, 1.482, 5.411], [9.143, 7.648, 6.947], [9.761, 3.809, 1.12], [3.644, 8.981, 5.146], [0.139, 6.566, 0.75], [6.456, 2.892, 8.326], [3.108, 9.764, 7.838], [5.929, 5.741, 8.649], [7.187, 1.708, 2.949], [0.907, 8.524, 9.393], [0.584, 9.108, 4.932], [2.672, 6.679, 10.418], [4.575, 3.614, 9.758], [6.819, 3.257, 1.168], [10.392, 5.773, 8.572], [0.398, 5.098, 3.008], [4.474, 1.799, 1.428], [5.352, 0.662, 9.363], [9.092, 1.506, 7.965], [0.539, 3.296, 9.422], [4.29, 2.828, 7.044], [9.691, 2.169, 2.927], [8.226, 4.374, 3.481], [1.6, 7.846, 6.835], [1.882, 7.832, 3.106], [4.027, 9.939, 2.894], [7.348, 2.41, 5.783], [3.261, 5.279, 5.837], [0.042, 6.01, 5.715], [2.794, 1.993, 8.949], [3.831, 6.967, 8.11], [2.051, 4.234, 1.191], [7.166, 6.817, 2.358], [6.211, 8.263, 6.617], [6.658, 9.052, 4.033], [8.497, 4.46, 6.71], [7.318, 9.634, 8.368], [5.618, 4.403, 5.634], [4.198, 7.366, 1.85], [5.346, 4.438, 3.068], [8.636, 1.428, 0.283], [9.238, 10.002, 3.217], [5.09, 8.83, 9.923], [9.538, 7.559, 2.945], [0.548, 9.363, 1.511], [8.344, 5.596, 0.128], [0.349, 0.582, 9.786], [1.434, 1.832, 1.499], [8.568, 10.139, 5.991], [2.507, 0.628, 5.274], [0.839, 10.371, 7.282], [2.664, 10.38, 0.039], [2.913, 5.35, 3.446], [1.371, 3.243, 6.443], [5.584, 5.592, 0.648], [8.702, 8.875, 0.32]], "Ti": [[7.454, 4.608, 5.081]], "Zr": [[7.803, 8.761, 2.469], [5.08, 9.613, 7.808], [2.985, 2.752, 0.352], [7.53, 10.392, 10.162], [8.573, 1.058, 4.257], [4.489, 10.267, 0.936], [6.742, 4.319, 9.983], [1.999, 6.199, 1.788], [4.432, 4.912, 7.511], [1.8, 6.78, 8.546], [9.031, 5.734, 2.106], [4.652, 6.914, 10.024], [1.493, 4.815, 4.835]]}}, "run_times": ["melt and quench on the learned potential PET-MAD-S 1.6 (with VASP's single points, to correct its pressure), 6 runs (97 to 102 atoms): 6,139 to 10,483 s each on 4 vCPUs (AMD EPYC).", "r²SCAN+rVV10 relaxation in VASP, 6 runs (97 to 102 atoms): 316 to 1,600 s each on 16 vCPUs (AMD EPYC).", "r²SCAN response to a field in VASP, 4 runs (97 to 102 atoms): 1,303 to 3,072 s each on 16 vCPUs (AMD EPYC).", "r²SCAN+rVV10 force constants in VASP, 4 runs (97 to 102 atoms): 624 to 908 s each on 16 vCPUs (AMD EPYC).", "r²SCAN+rVV10 elastic constants in VASP, 6 runs (97 to 102 atoms): 801 to 2,696 s each on 16 vCPUs (AMD EPYC, Intel Xeon).", "HSE06 levels in VASP, 4 runs (97 to 102 atoms): 137 to 281 s each on 16 vCPUs (AMD EPYC).", "r²SCAN optical spectrum in VASP, 4 runs (97 to 102 atoms): 641 to 1,124 s each on 16 vCPUs (AMD EPYC)."]}